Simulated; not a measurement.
{"formula": "Zr6RuBi2", "space_group": "P-62m", "property": "Bader charges", "method": {"name": "r²SCAN, with Bader's analysis of the density", "program": "our DFT code", "known_error": "In our tests on over 100 crystals, our DFT code's and VASP's mean charges of an element differed by 0.01 e in the median, and by about 0.3 e at most, in perchlorates, where our DFT code's match a calculation with all the electrons."}, "notes": ["Sites are numbered by element in the order of the structure's list, and are given only where an element's atoms differ by 0.05 e or more.", "A Bader charge is not an oxidation state: in a salt it's usually smaller, and in an alloy it also counts how the atoms share the space.", "Our own script averages the atoms' charges, and gives any maximum of the density on a bond between two like atoms of a non-metal or metalloid to those atoms.", "Electrons between the atoms, as in an electride, count as an atom's unless the density has a maximum there.", "The values leave out spin–orbit coupling."], "values": {"mean_charges_e": {"Zr": 1.0, "Ru": -2.58, "Bi": -1.69}, "charges_of_unlike_sites_e": {"Zr1": 0.94, "Zr2": 1.05}, "mean_basin_volumes_Å3": {"Zr": 18.5, "Ru": 27.6, "Bi": 32.4}}, "structure": {"cell": {"a": 7.986, "c": 3.68}, "sites": [["Zr", "3f", 0.3968, 0, 0], ["Zr", "3g", 0.7575, 0, 0.5], ["Ru", "1a", 0, 0, 0], ["Bi", "2d", "1/3", "2/3", 0.5]], "relaxed_in": "r²SCAN", "starting_structure": "a calculated one, made by putting other elements into a structure from the Materials Project or the Crystallography Open Database and relaxing it with the learned potential PET-OMat"}, "ground_state": {"method": "r²SCAN", "program": "our DFT code", "energy_above_hull_meV_per_atom": 0, "magnetic_order": "none"}, "run_times": {"this_property": ["Our DFT code, r²SCAN single point with Bader charges (9 atoms, 686 k-points): 48 s on 4 vCPUs (AMD EPYC)."]}}